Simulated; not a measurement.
{"formula": "TiCrGe", "space_group": "Pnma", "property": "Bader charges", "method": {"name": "r²SCAN, with Bader's analysis of the density", "program": "our DFT code", "known_error": "In our tests on over 100 crystals, our DFT code's and VASP's mean charges of an element differed by 0.01 e in the median, and by about 0.3 e at most, in perchlorates, where our DFT code's match a calculation with all the electrons."}, "notes": ["A Bader charge is not an oxidation state: in a salt it's usually smaller, and in an alloy it also counts how the atoms share the space.", "Our own script averages the atoms' charges, and gives any maximum of the density on a bond between two like atoms of a non-metal or metalloid to those atoms.", "Electrons between the atoms, as in an electride, count as an atom's unless the density has a maximum there.", "The remaining notes are on the crystal's structure and ground state.", "r²SCAN puts the magnetic metals Cr, Fe and Co too low in energy beside many of their compounds, so one that has been made can seem unstable, most of all where that element is among its competing phases.", "r²SCAN can give a metal moments that are too large, or that the real one lacks, and can choose the wrong order.", "r²SCAN's large moments on Cr made several metals' volumes over 5% too large in our tests."], "values": {"mean_charges_e": {"Ti": 1.27, "Cr": 0.31, "Ge": -1.59}, "mean_basin_volumes_Å3": {"Ti": 11.3, "Cr": 13.3, "Ge": 21.0}}, "structure": {"cell": {"a": 6.527, "b": 3.566, "c": 7.83}, "sites": [["Ti", "4c", 0.0415, 0.25, 0.1697], ["Cr", "4c", 0.1288, 0.25, 0.5589], ["Ge", "4c", 0.2494, 0.25, 0.8611]], "relaxed_in": "r²SCAN", "starting_structure": "a calculated one from the Open Quantum Materials Database"}, "ground_state": {"method": "r²SCAN", "program": "our DFT code", "energy_above_hull_meV_per_atom": 5, "magnetic_order": "antiferromagnetic"}, "run_times": {"this_property": ["Our DFT code, r²SCAN single point with Bader charges (12 atoms, 480 k-points, spin-polarised): 71 s on 16 vCPUs (AMD EPYC)."]}}